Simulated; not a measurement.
{"formula": "ZnAt2O6", "space_group": "P2_1", "property": "relaxed structure and formation energy", "method": {"name": "r²SCAN", "program": "our DFT code", "known_error": "On oxides and halides in our tests, it missed measured formation enthalpies by 0.07 eV per atom and volumes by 1% on average."}, "notes": ["A learned potential took the relaxation's first steps, and DFT finished it. No distortion of lower symmetry was looked for, except any that an order of spins or orbitals brings, so the crystal may be unstable against one.", "The values with spin–orbit coupling rest on a further run, with no atom moved. All the others leave it out. In our tests on six compounds, our DFT code and VASP differed by 0.01 eV per atom on average in the coupling's effect on the formation energy.", "The hull is built from a list of measured and predicted phases of these elements, in the same method. Most of those were relaxed by a learned potential and then loosely by DFT, which in a few left the potential's cell as it was.", "A label such as At1 counts that element's sites, in the structure's order.", "Our list of phases has no other structure of this formula, so none was compared.", "Nearly all the compounds of At from which the hull is built are copies of like elements' compounds, so a missing competing phase is likelier than usual.", "Spin–orbit coupling, left out unless a result names it, is strong in At. In our r²SCAN tests it raised four astatides' formation energies by 0.2 eV per At atom, lowered KAtF₄'s by as much, and narrowed the astatides' gaps by up to 0.9 eV.", "Astatine has no stable isotope, so this crystal is radioactive.", "The gap in r²SCAN is typically 20 to 30% too narrow, by our tests.", "With spin–orbit coupling a gap in r²SCAN is usually too narrow, so it needn't be nearer the real one than the gap without."], "structure": {"cell": {"a": 5.508, "b": 4.948, "c": 9.347, "beta": 90.72}, "sites": [["Zn", "2a", 0.2319, 0, 0.2455], ["At", "2a", 0.2627, 0.4777, 0.5648], ["At", "2a", 0.266, 0.9675, 0.8987], ["O", "2a", 0.0292, 0.7648, 0.3875], ["O", "2a", 0.0985, 0.7262, 0.7595], ["O", "2a", 0.1245, 0.7976, 0.0678], ["O", "2a", 0.3671, 0.2237, 0.4122], ["O", "2a", 0.4376, 0.2448, 0.0924], ["O", "2a", 0.4586, 0.2743, 0.7076]], "relaxed_in": "r²SCAN", "before_relaxation": {"source": "a guess, made by putting other elements into another crystal's structure, with its cell estimated from like compounds, by learned potentials and a fit to DFT's volumes", "space_group": "P2_1", "cell": {"a": 5.474, "b": 5.126, "c": 9.348, "beta": 90.71}, "sites": [["Zn", "2a", 0.2291, 0, 0.2438], ["At", "2a", 0.2664, 0.4718, 0.5603], ["At", "2a", 0.2725, 0.943, 0.8947], ["O", "2a", 0.0307, 0.7722, 0.3867], ["O", "2a", 0.0962, 0.7138, 0.752], ["O", "2a", 0.1243, 0.795, 0.0682], ["O", "2a", 0.3735, 0.2316, 0.4036], ["O", "2a", 0.4294, 0.2196, 0.0915], ["O", "2a", 0.4727, 0.2795, 0.7006]]}}, "values": {"formation_energy_eV_per_atom": -0.652, "energy_above_hull_meV_per_atom": 0, "band_gap_eV": 2.97, "gap_is_direct": false, "least_direct_gap_eV": 3.02, "density_g_per_cm3": 7.58, "volume_Å3_per_atom": 14.15, "magnetic_order": "none", "formation_energy_with_spin_orbit_eV_per_atom": -0.531, "band_gap_with_spin_orbit_eV": 1.89, "least_direct_gap_with_spin_orbit_eV": 2.2, "dimensions_of_bonding": 3, "is_polar": true, "nearest_neighbours_Å": {"At–O": 1.96, "Zn–O": 2.02}, "neighbours": {"Zn": "6 O at 2.02 to 2.20 Å [ZnO₆ octahedron, angles 81 to 98°]", "At1": "6 O (3 at 1.98 to 1.99 and 3 at 2.38 to 2.52 Å)", "At2": "5 O (3 at 1.96 to 1.99 and 2 at 2.45 to 2.58 Å)", "O1, O2, O4, O5 and O6": "2 At (1 at 1.97 to 1.99 and 1 at 2.38 to 2.58 Å) and 1 Zn at 2.04 to 2.20 Å", "O3": "1 At at 1.96 Å and 1 Zn at 2.02 Å (At–O–Zn 110°)"}, "lowest_mixture_of_other_formulas": [{"formula": "At2O5", "space_group": "P2_1/c", "share_of_atoms": 0.778, "formation_energy_eV_per_atom": -0.33, "structure_is_by_analogy": true}, {"formula": "ZnO", "space_group": "P6_3mc", "share_of_atoms": 0.222, "formation_energy_eV_per_atom": -1.636, "structure_is_from": "the Materials Project"}], "energy_above_that_mixture_meV_per_atom": -32}, "notes_on_the_results": {"notes": ["Through its 6 O, Zn shares edges with 3 At, and corners with 5 At. Through its 6 O, At1 shares edges with 2 Zn, and corners with 2 Zn and 6 At (At–O–At 121 to 129°). Through its 5 O, At2 shares an edge with 1 Zn, and corners with 3 Zn and 4 At (At–O–At 123 to 131°).", "The formation energy is relative to hcp Zn, solid At₂ (a calculated form, as the solid has never been made) and O₂ molecules.", "The relaxed crystal is itself among the listed phases, one built by analogy with a form of ZnI₂O₆.", "No moments survive from a start with parallel spins.", "The band gap is indirect, from the zone-boundary point k = (0.5, 0, 0) to a point near k = (0.32, 0, −0.02). At their nearest, the two edges' k-points lie 0.20 Å⁻¹ apart. The least direct gap lies at a point near k = (0.35, 0, −0.03). Here k is in the reciprocal axes of the conventional cell."]}, "run_times": {"relaxation_and_ground_state": ["The learned potential PET-MAD, first guess at the structure, which DFT may not use (18 atoms): 13 s on 4 vCPUs (AMD EPYC).", "Our DFT code, r²SCAN single point, 2 runs (18 atoms): 20 s (24 k-points) and 1.7 min (36 k-points, spin-polarised) on 4 vCPUs (Intel Xeon).", "Our DFT code, r²SCAN single point (18 atoms, 150 k-points): 26 s on 16 vCPUs (Intel Xeon).", "Our DFT code, r²SCAN relaxation, 2 runs (18 atoms, 36 k-points): 16 s (2 steps) and 4.3 min (25 steps) on 16 vCPUs (Intel Xeon).", "Our DFT code, r²SCAN single point with band energies, 2 runs (18 atoms, 36 k-points): 28 s (bands at 55 k-points) and 42 s (bands at 93 k-points) on 16 vCPUs (Intel Xeon).", "Our DFT code, r²SCAN+SOC single point with band energies, 2 runs (18 atoms, 24 k-points): 80 s (bands at 16 k-points) and 6.9 min (with a search for the band edges over many further k-points) on 16 vCPUs.", "Together these used 4.0 vCPU-hours."]}}